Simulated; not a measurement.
{"formula": "CrF2", "space_group": "P2_1/c", "property": "the formation energy and the cohesive energy", "method": {"name": "the RPA on formation and cohesion, starting from the crystal as relaxed in r²SCAN+U (U = 1 eV on Cr)", "program": "VASP 6.6.1", "as_run": ["VASP calculated the energy by the RPA, with exact exchange, on r²SCAN's orbitals, for the structure that r²SCAN+U relaxed, and moved no atom."], "by_quantity": ["formation energy: RPA; from antiferromagnetic bcc Cr and F₂ molecules", "cohesive energy: RPA"], "in_general": "Exact exchange plus correlation in the random-phase approximation (RPA), on r²SCAN's orbitals, for the relaxed crystal, its elements and most free atoms, without vibrations. It takes metals and magnets. In our tests it missed 41 measured formation enthalpies by 0.05 eV per atom on average, and r²SCAN by 0.07. Twelve light insulators' cohesive energies were 0.1 to 0.4 eV per atom below the measurements in Goldzak et al. (2022). VASP gives the exchange and correlation energies. In a second check, our DFT code repeats them for the crystal and most elements, but no free atom. Our own scripts combine and extrapolate runs with several cutoffs, k-meshes, boxes and frozen cores.", "caveats": ["In our tests on six magnetic compounds with O, S or F and no f element, VASP's RPA missed the measured formation enthalpies by 0.05 eV per atom on average (r²SCAN by 0.08), and bound NiO 0.12 too weakly.", "The error is judged from the changes with the k-mesh and from tests against a second program. The cohesive energy's error also has an allowance for the free atoms, which is largest, and partly a guess, for an open d shell. Both errors leave out the RPA's own error.", "The RPA's orbitals, r²SCAN's and not PBEsol's, were chosen here partly because they matched measured energies and volumes slightly better, in tests that may have included this crystal."]}, "notes": ["VASP calculated the energy by the RPA, with exact exchange, on r²SCAN's orbitals, for the structure that r²SCAN+U relaxed, and moved no atom.", "In our tests on six magnetic compounds with O, S or F and no f element, VASP's RPA missed the measured formation enthalpies by 0.05 eV per atom on average (r²SCAN by 0.08), and bound NiO 0.12 too weakly. Our DFT code's RPA bound NiO and MnO 0.03 and 0.09 more weakly than VASP's did, so a formation energy's error allows 0.03 eV for each μB.", "The error is judged from the changes with the k-mesh and from tests against a second program. The cohesive energy's error also has an allowance for the free atoms, which is largest, and partly a guess, for an open d shell. Both errors leave out the RPA's own error. The calculations went as far as 80 k-points for CrF₂, with reduced cutoffs on the finest mesh."], "values": {"formation_energy_by_the_RPA_in_eV_per_atom": "-2.6 (from antiferromagnetic bcc Cr and F₂ molecules)", "cohesive_energy_by_the_RPA_in_eV_per_atom": 4.29}, "structure": {"cell": {"a": 3.57, "b": 4.679, "c": 5.533, "beta": 122.04}, "sites": [["Cr", "2a", 0, 0, 0], ["F", "4e", 0.2473, 0.1969, 0.7949]], "relaxed_in": "r²SCAN+U (U = 1 eV on Cr)", "starting_structure": "a measured one from the Crystallography Open Database"}, "notes_on_the_results": {"notes": ["Formation energy by the RPA: −2.60 ± 0.05 eV per atom, from antiferromagnetic bcc Cr (space group Im-3m) and F₂ molecules, whose energies were found beforehand. r²SCAN makes the moments of metallic Cr too large, so the magnetic part of its energy is the RPA's on PBEsol's orbitals, which in VASP lowers the metal's energy by 0.10 eV for each Cr atom. Solid Cr is as PBE relaxed it.", "r²SCAN+U itself gives a formation energy of −2.692 eV per atom, from Cr's fitted energy and F₂'s fitted energy.", "Cohesive energy by the RPA: 4.29 ± 0.07 eV per atom, from free atoms, without zero-point motion. For comparison, it gives 3.62 for antiferromagnetic bcc Cr and 0.72 for F₂ molecules, in eV per atom.", "On the same structure as the RPA, exact exchange alone gives 3.0 eV per atom.", "CrF₂ was run with spin, in the magnetic order that it was relaxed in, and r²SCAN's orbitals give it up to 3.5 μB on an atom."], "on_the_method": {"uncertainty_of_the_calculation": {"formation energy": "0.05 eV per atom", "cohesive energy": "0.07 eV per atom"}}}, "run_times": {"this_calculation": ["Choice of k-meshes: 2 s on 4 vCPUs (Intel Xeon).", "VASP, r²SCAN ground state, 2 runs (6 atoms, spin-polarised): 29 s (12 k-points) and 5.0 min (432 k-points) on 16 vCPUs (AMD EPYC).", "VASP, RPA@r²SCAN total energy with its ground state (6 atoms, 12 k-points, 540 eV cutoff, all bands, 360 eV response cutoff, spin-polarised): 42 min on 32 vCPUs (AMD EPYC).", "VASP, RPA@r²SCAN total energy at reduced cutoffs with its ground state (6 atoms, 12 k-points, 400 eV cutoff, bands to 220 eV, 150 eV response cutoff, spin-polarised): 3.2 min on 16 vCPUs (AMD EPYC).", "VASP, RPA@r²SCAN total energy at reduced cutoffs with its ground state, 2 runs (6 atoms, 400 eV cutoff, bands to 220 eV, 150 eV response cutoff, spin-polarised): 9.8 min (36 k-points) and 46 min (80 k-points) on 32 vCPUs (AMD EPYC).", "Together these used 54 vCPU-hours."]}}